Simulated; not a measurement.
{"formula": "MnSeO3", "space_group": "Pnma", "property": "magnetic ordering temperature, exchange couplings and magnons", "method": {"name": "r²SCAN+U (U = 1.7 eV on Mn) fit to collinear orders' energies, with a classical Monte Carlo", "program": "The DFT code and UppASD 6.0.2", "known_error": "On oxides and fluorides with a U it was mostly too low, and came within a quarter of the measured ordering temperature for 7 of 9 in our first test but only 1 of 11 in a second, where it gave 0.1 to 2 times the measured one, and it was far too high for a ferromagnetic iodide."}, "notes": ["The couplings are from the energies of collinear orders, with the relaxed crystal held. 20 runs were made, in cells of up to 40 atoms. The k-meshes have 24 to 36 points.", "The magnons are from linear spin-wave theory without anisotropy.", "The Curie–Weiss temperature is much rougher than an ordering temperature, and can have the wrong sign where couplings compete.", "A coupling's neighbours are the number of such pairs that an atom of its first site has, on average.", "With the same couplings, quantum spins S would have mean-field and Curie–Weiss temperatures (S + 1)/S times as large as these classical ones.", "With a U the couplings and magnons may still be too strong. Classical spins order too low, which can hide that in the temperature.", "The remaining notes are on the crystal's structure and ground state.", "A real form can lie above another if it is made at high pressure or temperature. DFT can also misrank two forms, as r²SCAN puts rutile above anatase, and hcp Co above bcc.", "In our tests on oxides of divalent Mn or Ni, the gap in r²SCAN with a U was mostly too narrow, by up to 1.8 eV.", "r²SCAN+U can choose the wrong magnetic order, or give one to a crystal that really has none."], "structure": {"cell": {"a": 6.115, "b": 7.88, "c": 5.153}, "sites": [["Mn", "4a", 0, 0, 0], ["Se", "4c", 0.0258, 0.25, 0.4823], ["O", "4c", 0.077, 0.25, 0.8097], ["O", "8d", 0.1804, 0.0828, 0.3673]], "relaxed_in": "r²SCAN+U (U = 1.7 eV on Mn)", "starting_structure": "a calculated one from the Materials Project"}, "values": {"neel_temperature_K": 39, "mean_field_temperature_K": 53, "curie_weiss_temperature_K": -54, "model_keeps_the_order": true, "magnon_bandwidth_meV": 5.6, "fastest_magnon_speed_km_per_s": 2.1, "mean_spins_with_what_they_induce_μB": {"Mn": 5.0}, "chief_couplings": [{"pair": "Mn–Mn", "distance_Å": 3.94, "neighbours": 2, "spins": "opposed", "J_meV": -1.92}, {"pair": "Mn–Mn", "distance_Å": 4.0, "neighbours": 4, "spins": "opposed", "J_meV": -2.19}, {"pair": "Mn–Mn", "distance_Å": 5.15, "neighbours": 2, "spins": "parallel", "J_meV": -0.13}, {"pair": "Mn–Mn", "distance_Å": 5.61, "neighbours": 4, "spins": "parallel", "J_meV": 0.06}, {"pair": "Mn–Mn", "distance_Å": 5.61, "neighbours": 4, "spins": "parallel", "J_meV": 0.01}, {"pair": "Mn–Mn", "distance_Å": 6.12, "neighbours": 2, "spins": "parallel", "J_meV": -0.07}, {"pair": "Mn–Mn", "distance_Å": 6.49, "neighbours": 4, "spins": "opposed", "J_meV": -0.34}, {"pair": "Mn–Mn", "distance_Å": 7.27, "neighbours": 4, "spins": "opposed", "J_meV": 0.03}, {"pair": "Mn–Mn", "distance_Å": 7.88, "neighbours": 2, "spins": "parallel", "J_meV": -0.02}, {"pair": "Mn–Mn", "distance_Å": 8.0, "neighbours": 2, "spins": "parallel", "J_meV": -0.04}]}, "measured": ["Measured: Curie-Weiss temperature -80 K (orthorhombic, distorted perovskite type).", "Measured: Néel temperature 53.5 K (distorted perovskite, neutron powder diffraction).", "Measured: Néel temperature 51 K (orthorhombic perovskite)."], "ground_state": {"method": "r²SCAN+U", "program": "dft", "energy_above_hull_meV_per_atom": 10, "magnetic_order": "antiferromagnetic"}, "notes_on_the_results": {"notes": ["They are fitted to E = −Σ J e·e over pairs of unit vectors, so a positive J favours parallel spins. There are 10 couplings, out to 8.0 Å, which take in those of longer bonds. The fit misses the energies by 0.00 meV per spin, where those energies span 14 meV per spin.", "All of one atom's couplings add up to: Mn +13.6 meV. In such a sum each counts as positive where it favours this order. In the model, parallel spins lie 14 meV per spin above this order, with the structure held.", "In the model this order is stable against every small turn, so no spiral, canting or other order lies lower.", "The remaining notes are on the crystal's structure and ground state.", "The crystal lies 10 meV per atom above another structure of this formula, a measured one (COD 7008301) in space group P2_1/c."]}, "run_times": {"this_property": ["r²SCAN+U single point, 4 runs (20 atoms, 36 k-points, spin-polarised): 20 to 21 s each on 4 vCPUs (AMD EPYC), summing to 82 s.", "r²SCAN+U single point, 16 runs (40 atoms, spin-polarised): from 12 s (3×3×3 k-mesh) to 27 s (24 k-points) on 16 vCPUs (AMD EPYC), summing to 4.6 min.", "UppASD, classical Heisenberg Monte Carlo temperature scan with the model's ground state and spin waves (4 spins and 60 couplings per cell, supercells of some thousands of spins): 15 s on 16 vCPUs (Intel Xeon).", "Together these used 84 vCPU-minutes."]}}